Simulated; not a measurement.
{"formula": "Na3SbF6", "space_group": "P2_1/c", "property": "orbital make-up of the electronic states", "method": {"name": "r²SCAN, with Löwdin's projections of the states", "program": "our DFT code", "known_error": "In our tests on 61 crystals, our DFT code and VASP agreed within 0.05 eV on a centre and 1 point on a share nine times in ten, but another choice of orbitals often changes a share by 10 to 60% of itself, and typically moves a centre by 0.1 eV, or by 0.3 for an early metal's d and 0.7 for a metal's p."}, "notes": ["Our DFT code projects the states on free atoms' orbitals, made orthogonal by Löwdin's method, and our own script averages over energy, so counts and shares are approximate.", "A shell's centre is the mean energy of the middle 80% of its filled states, over all its element's atoms, and its marks are the means around their 10% and 90% points. Its count includes its share of the bonds, so a formally empty shell has one too.", "What a shell has below the lowest energy that is counted, as in the 2s bands of N, O and F, is left out, so its count can be short.", "Energies are from the valence-band top, and states are counted down to −12 eV, or −17 for Sb 5s. A shell may have gaps between its marks, so its centre is a mean and needn't be a level. Weight in a distant band can pull a mark far out, and the centre too.", "The shares of the highest filled and the lowest empty state are means over any states that are degenerate with them. Those within 0.3 eV can differ, since a flatter band nearby can outweigh that state.", "The rest of the states lies in shells that aren't named, such as most elements' outer s, or in no orbital, as between the atoms. Most metals' empty p shells aren't projected on, so their neighbours' counts and shares take in part of that weight.", "These states are calculated without spin–orbit coupling, which would split Sb 5p.", "The remaining notes are on the crystal's structure and ground state.", "The gap of a halide in r²SCAN is typically 25 to 35% too narrow, by our tests."], "structure": {"cell": {"a": 5.765, "b": 5.908, "c": 9.992, "beta": 123.22}, "sites": [["Na", "2a", 0, 0, 0], ["Na", "4e", 0.2141, 0.0557, 0.7276], ["Sb", "2d", 0.5, 0, 0.5], ["F", "4e", 0.1279, 0.1762, 0.4502], ["F", "4e", 0.2221, 0.7019, 0.4046], ["F", "4e", 0.4006, 0.0877, 0.2592]], "relaxed_in": "r²SCAN", "starting_structure": "a calculated one from the Alexandria database"}, "values": {"filled_shells": {"Sb 5s": {"electrons_per_atom": 1.8, "centre_eV": -5.61, "lower_mark_eV": -8.8, "upper_mark_eV": 0.0}, "Sb 5p": {"electrons_per_atom": 1.0, "centre_eV": -5.27, "lower_mark_eV": -5.5, "upper_mark_eV": -4.9}, "F 2p": {"electrons_per_atom": 5.7, "centre_eV": -3.81, "lower_mark_eV": -5.2, "upper_mark_eV": -3.0}}, "shares_within_0.3_eV_of_the_valence_band_top_percent": {"F 2p": 59, "Sb 5s": 36, "the rest": 5}, "shares_within_0.3_eV_of_the_conduction_band_bottom_percent": {"Sb 5p": 59, "F 2p": 16, "Sb 5s": 1, "the rest": 24}, "shares_of_the_highest_filled_state_percent": {"F 2p": 60, "Sb 5s": 38, "the rest": 2}, "shares_of_the_lowest_empty_state_percent": {"Sb 5p": 57, "F 2p": 15, "the rest": 28}}, "ground_state": {"method": "r²SCAN", "program": "our DFT code", "energy_above_hull_meV_per_atom": 91, "magnetic_order": "none"}, "run_times": {"this_property": ["Our DFT code, r²SCAN single point with density of states (20 atoms, 75 k-points, 700-point k-mesh for the density of states): 46 s on 16 vCPUs (Intel Xeon)."]}}